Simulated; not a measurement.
{"series": "Capture at the levels of Cr_Al in wurtzite AlN", "what_changes": "the charge", "about": "These values are gathered from the members' own records, and the series may have further members that aren't given here. A pair of members is compared in the methods that have both. The methods disagree on it if two put it in opposite orders, each by more than any stated margin, and it's otherwise too close to tell if one is within that margin. Signs are counted likewise. A percentage is null where the mean size is within the margin. Agreement between methods doesn't show that they're right.", "quantities": [{"quantity": "the level above the valence band, in eV", "methods_and_checks": ["DFT, in supercells of 120 to 224 sites, with the screened hybrid HSE06, r²SCAN with 1/ε∞ of exact exchange (DD-r²SCAN), the middle-range hybrid HISS and plain r²SCAN. Each has its own band edges and its own curves, along the line between the two charges' minima. A small v is a vacancy. HSE06's levels passed their lab check, missing 55 measured ones, mostly in Si, Ge and GaN, by 0.13 eV on average (10% of the gap), while HISS's and r²SCAN's failed it. HSE06's differences within a host missed by 0.14 eV, nearly their own mean size, its only three in oxides were about 0.4 eV too shallow, and no gate oxide or silicon nitride was checked."], "members": [{"member": "(+2/+1)", "HSE06": 0.14, "DD-r²SCAN": 0.34, "HISS": 0.17, "r²SCAN": 0.01}, {"member": "(+1/0)", "note": "Its own record has further notes.", "HSE06": 2.48, "DD-r²SCAN": 2.75, "HISS": 2.59, "r²SCAN": 2.24}, {"member": "(0/-1)", "HSE06": 3.59, "DD-r²SCAN": 4.05, "HISS": 3.86, "r²SCAN": 3.29}, {"member": "(-1/-2)", "HSE06": 5.08, "DD-r²SCAN": 5.68, "HISS": 5.71, "r²SCAN": 4.46}], "agreement": {"margin": 0.03, "all methods": {"on_each_member's_sign": {"agree": 3, "disagree": 0}, "on_each_pair's_order": {"agree": 6, "disagree": 0}}, "DD-r²SCAN against HSE06": {"on_each_member's_sign": {"agree": 4, "disagree": 0}, "on_each_pair's_order": {"agree": 6, "disagree": 0}, "mean_difference": 0.382, "mean_absolute_difference_as_percent_of_the_mean_size": 13.6, "mean_absolute_difference_in_changes_between_members_as_percent_of_their_mean_size": 8.7}, "HISS against HSE06": {"on_each_member's_sign": {"agree": 4, "disagree": 0}, "on_each_pair's_order": {"agree": 6, "disagree": 0}, "mean_difference": 0.26, "mean_absolute_difference_as_percent_of_the_mean_size": 9.2, "mean_absolute_difference_in_changes_between_members_as_percent_of_their_mean_size": 12.3}, "r²SCAN against HSE06": {"on_each_member's_sign": {"agree": 3, "disagree": 0}, "on_each_pair's_order": {"agree": 6, "disagree": 0}, "mean_difference": -0.322, "mean_absolute_difference_as_percent_of_the_mean_size": 11.4, "mean_absolute_difference_in_changes_between_members_as_percent_of_their_mean_size": 9.6}}}, {"quantity": "the mean of the two charges' relaxation energies, in eV", "methods_and_checks": ["DFT, in supercells of 120 to 224 sites, with the screened hybrid HSE06, r²SCAN with 1/ε∞ of exact exchange (DD-r²SCAN), the middle-range hybrid HISS and plain r²SCAN. Each has its own band edges and its own curves, along the line between the two charges' minima. A small v is a vacancy. These missed their lab check: 20 in HSE06, mostly in GaN, were too large by 0.17 eV on average (53% of their mean), as an offset and not a factor, though changes within a host were good to 28%."], "members": [{"member": "(+2/+1)", "HSE06": 0.73, "DD-r²SCAN": 0.76, "HISS": 0.82, "r²SCAN": 0.63}, {"member": "(+1/0)", "note": "Its own record has further notes.", "HSE06": 0.89, "DD-r²SCAN": 0.94, "HISS": 0.99, "r²SCAN": 0.81}, {"member": "(0/-1)", "HSE06": 0.81, "DD-r²SCAN": 0.86, "r²SCAN": 0.74}, {"member": "(-1/-2)", "HSE06": 0.73, "DD-r²SCAN": 0.76, "r²SCAN": 0.71}]}, {"quantity": "the classical barrier to capturing an electron, in eV, where the level is in the gap and the curves give one under 2.5", "methods_and_checks": ["DFT, in supercells of 120 to 224 sites, with the screened hybrid HSE06, r²SCAN with 1/ε∞ of exact exchange (DD-r²SCAN), the middle-range hybrid HISS and plain r²SCAN. Each has its own band edges and its own curves, along the line between the two charges' minima. A small v is a vacancy. These missed their lab check: half of 16 in HSE06 were 0.12 to 2.3 eV where the measured activation energy is under 0.09, so a high one doesn't show that the real capture is slow."], "members": [{"member": "(+2/+1)", "note": "HSE06's is over 2.5."}, {"member": "(+1/0)", "note": "Its own record has further notes. HSE06's, DD-r²SCAN's, HISS's and r²SCAN's rest on an extended curve."}, {"member": "(0/-1)"}, {"member": "(-1/-2)", "HSE06": 0.01, "DD-r²SCAN": 0.02, "HISS": 0.01, "r²SCAN": 0.02}]}, {"quantity": "the classical barrier to capturing a hole, in eV, where the level is in the gap and the curves give one under 2.5", "methods_and_checks": ["DFT, in supercells of 120 to 224 sites, with the screened hybrid HSE06, r²SCAN with 1/ε∞ of exact exchange (DD-r²SCAN), the middle-range hybrid HISS and plain r²SCAN. Each has its own band edges and its own curves, along the line between the two charges' minima. A small v is a vacancy. These missed their lab check: half of 16 in HSE06 were 0.12 to 2.3 eV where the measured activation energy is under 0.09, so a high one doesn't show that the real capture is slow."], "members": [{"member": "(+2/+1)", "DD-r²SCAN": 0.06}, {"member": "(+1/0)", "note": "Its own record has further notes."}, {"member": "(0/-1)", "note": "HSE06's, HISS's and r²SCAN's rest on an extended curve."}, {"member": "(-1/-2)", "note": "HSE06's is over 2.5."}]}]}